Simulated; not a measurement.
{"material": "amorphous Hf₇₆Zr₁₄Ti₁₀ oxide", "family": "amorphous high-κ oxides", "design": {"base": "Hf", "second": "Ti", "second_percent": 10, "third": "Zr", "third_percent": 14, "fourth": null, "fourth_percent": 0, "nitrogen": 0}, "nominal_atomic_percent": {"Hf": 25.33, "O": 66.67, "Ti": 3.33, "Zr": 4.67}, "method": "One cell of this glass, which learned potentials quenched from the melt and DFT then relaxed. One cell's values scatter about the glass's. Springs kept the hot anions from pairing. So fast a quench leaves more disorder than a real glass has, and the composition may really crystallise or unmix. VASP then calculated the cells in r²SCAN+rVV10 at one k-point, without spin. A cell counts as relaxed if no force is over 0.15 eV/Å. A learned potential proposes how the ions follow a strain or a field, and directions in which it slides are pinned. That can leave one cell's modulus a fifth too high. The moduli are Voigt's averages, an upper bound. Neighbours are counted within 1.32 times the cation's usual distance to its three nearest anions, and their means are over the cations. The mean bond length averages each kind of bond's median. The formation energy is from the elements' crystals and molecules, whose runs had their own cutoff and k-meshes, with no correction. The electrons' responses are plain r²SCAN's. The spectrum is of independent electrons on a finer mesh, with the empty bands raised by HSE06's shift. Tauc's line is fitted where α is 30,000 to 200,000 per cm, and no gap is given where it ends well below the cells' lowest transitions. The index is at 633 nm, from ε∞ in a finite field, with that spectrum's dispersion.", "check_against_measurements": {"summary": "Against measurements on dense films and bulk glasses of oxides and oxynitrides, this method's mean error, and its root-mean-square error in a change, were: density 1% low and 5% (45 cases); Young's modulus 18% low and 21% (29 cases); index 1% high and 3% (34 cases); dielectric constant κ 3% low and 37% (76 cases); Tauc gap 13% low and 23% (31 cases, and 1 with no value). Over amorphous materials of all sorts, they were 1% high and 2% for 50 bond lengths, and 1% high and 13% for 53 coordination numbers. No formation energy or thermal conductivity was compared.", "properties": {"density": {"bar": "met", "least_change_taken_as_resolved": "12%"}, "Young's modulus": {"bar": "missed, with an error in a change of 21% (23% among films), against a bar of 11% and 64% for predicting no change", "least_change_taken_as_resolved": "26%"}, "refractive index": {"bar": "missed, with an error in a change of 4.1% among films, against a bar of 3.5% and 19% for predicting no change", "least_change_taken_as_resolved": "7%"}, "dielectric constant κ": {"bar": "missed, with an error in a change of 37% (45% among films), against a bar of 15% and 90% for predicting no change", "least_change_taken_as_resolved": "57%"}, "Tauc gap": {"bar": "missed, with an error in a change of 23%, against a bar of 9% and 39% for predicting no change", "least_change_taken_as_resolved": "26%"}, "mean bond length": {"bar": "missed, with an error in a change of 2.7% among films, against a bar of 2% and 22% for predicting no change", "least_change_taken_as_resolved": "4%"}, "mean coordination number": {"bar": "missed, with an error in a change of 13% (15% among films), against a bar of 10% and 69% for predicting no change", "least_change_taken_as_resolved": "17%"}}}, "atoms_in_the_cell": {"Hf": 25, "O": 66, "Ti": 4, "Zr": 4}, "density_g_per_cm3": 8.035, "youngs_modulus_gpa": 124.631, "mean_coordination": 6.091, "mean_bond_length_angstrom": 2.084, "formation_energy_ev_per_atom": -3.65, "bulk_modulus_gpa": 129.492, "shear_modulus_gpa": 46.519, "failures": [], "structure_from_the_learned_potential": {"cubic_cell_side_angstrom": 10.798, "positions_angstrom": {"Hf": [[0.188, 8.015, 6.1], [5.593, 5.548, 6.531], [2.322, 5.785, 8.091], [2.84, 9.398, 4.435], [7.865, 9.75, 2.266], [4.875, 3.909, 2.981], [10.79, 3.984, 2.953], [7.749, 8.183, 5.984], [5.984, 7.181, 3.094], [2.945, 0.567, 9.953], [8.317, 5.451, 4.252], [5.999, 1.338, 0.508], [1.621, 8.521, 0.181], [3.597, 8.581, 8.21], [10.034, 4.198, 9.782], [6.552, 0.757, 4.327], [2.23, 3.918, 0.267], [0.118, 0.856, 7.773], [8.846, 1.251, 9.965], [7.542, 4.574, 1.037], [4.174, 6.563, 0.215], [2.134, 6.492, 2.946], [6.948, 6.727, 9.411], [2.084, 1.15, 2.226], [2.643, 3.98, 5.515]], "O": [[0.224, 10.104, 6.374], [2.707, 7.224, 9.65], [3.565, 8.346, 1.038], [1.802, 7.696, 4.664], [0.305, 3.998, 0.953], [1.887, 4.594, 3.728], [3.24, 3.021, 2.072], [10.788, 7.718, 10.156], [8.219, 7.214, 2.881], [4.505, 10.772, 0.399], [4.29, 6.069, 2.431], [2.705, 2.024, 5.431], [6.827, 1.271, 9.478], [10.049, 9.01, 4.318], [6.203, 8.606, 1.647], [2.094, 1.255, 8.13], [9.748, 4.057, 4.79], [8.539, 5.579, 10.33], [1.198, 4.663, 9.386], [4.425, 10.512, 8.435], [7.37, 9.711, 7.157], [7.331, 4.483, 5.767], [5.363, 0.187, 5.795], [9.487, 8.146, 7.481], [9.606, 9.09, 1.592], [4.391, 2.242, 10.048], [1.876, 10.449, 0.862], [10.564, 2.23, 9.376], [1.34, 10.557, 3.725], [0.019, 6.096, 3.059], [3.758, 4.805, 9.911], [5.132, 2.185, 7.466], [7.955, 8.349, 9.884], [8.526, 3.057, 0.018], [6.101, 0.242, 2.338], [1.138, 8.094, 2.15], [4.082, 6.814, 7.172], [3.693, 4.277, 7.365], [4.424, 4.76, 4.886], [7.926, 0.349, 0.731], [7.525, 1.683, 5.816], [6.46, 6.797, 5.013], [7.069, 9.271, 4.237], [6.587, 5.161, 2.963], [6.031, 3.199, 1.279], [9.321, 4.268, 7.957], [6.123, 5.95, 0.386], [8.867, 4.384, 2.493], [10.499, 1.809, 6.016], [2.282, 5.842, 1.032], [1.581, 7.603, 7.447], [10.071, 10.442, 9.3], [5.143, 7.693, 9.504], [3.113, 9.682, 6.349], [3.645, 0.026, 3.045], [8.592, 0.473, 3.566], [1.914, 1.936, 0.253], [6.908, 6.951, 7.392], [0.406, 1.971, 3.101], [6.115, 4.736, 8.46], [8.737, 1.399, 7.892], [1.352, 5.049, 6.52], [9.289, 6.854, 5.396], [4.358, 8.425, 3.558], [2.155, 9.62, 9.286], [5.579, 2.401, 3.91]], "Ti": [[4.622, 9.66, 1.91], [9.58, 8.643, 9.246], [4.776, 3.527, 8.739], [10.102, 7.88, 2.836]], "Zr": [[3.681, 0.878, 6.755], [10.41, 0.378, 4.502], [8.864, 3.182, 6.416], [6.73, 0.704, 7.483]]}}, "structure_relaxed_by_dft": {"cubic_cell_side_angstrom": 10.788, "positions_angstrom": {"Hf": [[0.201, 7.997, 6.102], [5.599, 5.539, 6.521], [2.336, 5.789, 8.095], [2.841, 9.386, 4.427], [7.864, 9.728, 2.245], [4.883, 3.904, 2.98], [10.775, 3.973, 2.949], [7.755, 8.164, 5.975], [5.981, 7.182, 3.097], [2.935, 0.571, 9.951], [8.313, 5.444, 4.241], [5.994, 1.339, 0.515], [1.613, 8.507, 0.189], [3.582, 8.582, 8.191], [10.022, 4.194, 9.767], [6.546, 0.733, 4.325], [2.218, 3.931, 0.262], [0.111, 0.863, 7.764], [8.835, 1.249, 9.959], [7.536, 4.578, 1.031], [4.174, 6.564, 0.211], [2.154, 6.48, 2.956], [6.944, 6.728, 9.404], [2.086, 1.157, 2.232], [2.631, 3.993, 5.516]], "O": [[0.224, 10.089, 6.376], [2.698, 7.217, 9.644], [3.563, 8.347, 1.023], [1.805, 7.682, 4.671], [0.301, 4.007, 0.949], [1.874, 4.587, 3.727], [3.236, 3.014, 2.085], [10.77, 7.703, 10.144], [8.212, 7.211, 2.871], [4.501, 10.77, 0.395], [4.287, 6.061, 2.419], [2.693, 2.032, 5.416], [6.812, 1.258, 9.475], [10.038, 8.994, 4.329], [6.193, 8.593, 1.64], [2.087, 1.257, 8.128], [9.734, 4.039, 4.775], [8.529, 5.582, 10.311], [1.197, 4.649, 9.369], [4.42, 10.518, 8.427], [7.368, 9.692, 7.149], [7.316, 4.469, 5.76], [5.346, 0.179, 5.792], [9.478, 8.125, 7.471], [9.626, 9.086, 1.596], [4.381, 2.247, 10.046], [1.869, 10.437, 0.868], [10.552, 2.226, 9.375], [1.346, 10.546, 3.733], [0.024, 6.091, 3.042], [3.751, 4.811, 9.893], [5.126, 2.194, 7.455], [7.944, 8.356, 9.887], [8.503, 3.065, 0.009], [6.088, 0.233, 2.333], [1.164, 8.086, 2.165], [4.088, 6.803, 7.173], [3.686, 4.268, 7.358], [4.411, 4.77, 4.878], [7.915, 0.338, 0.73], [7.514, 1.664, 5.813], [6.467, 6.784, 5.012], [7.045, 9.244, 4.216], [6.583, 5.163, 2.957], [6.024, 3.202, 1.281], [9.319, 4.27, 7.938], [6.118, 5.947, 0.386], [8.86, 4.391, 2.486], [10.488, 1.806, 6.012], [2.275, 5.851, 1.029], [1.605, 7.624, 7.45], [10.062, 10.431, 9.289], [5.137, 7.687, 9.491], [3.104, 9.678, 6.343], [3.644, 0.022, 3.043], [8.577, 0.456, 3.559], [1.914, 1.94, 0.265], [6.917, 6.931, 7.387], [0.392, 1.96, 3.084], [6.109, 4.738, 8.461], [8.728, 1.402, 7.89], [1.352, 5.088, 6.51], [9.292, 6.836, 5.381], [4.339, 8.399, 3.542], [2.161, 9.609, 9.291], [5.578, 2.391, 3.908]], "Ti": [[4.615, 9.657, 1.899], [9.568, 8.638, 9.232], [4.772, 3.524, 8.736], [10.108, 7.865, 2.836]], "Zr": [[3.669, 0.888, 6.75], [10.399, 0.374, 4.497], [8.843, 3.172, 6.405], [6.712, 0.689, 7.484]]}}, "run_times": ["melt and quench on the learned potential PET-MAD-S 1.6 (with VASP's single points, to correct its pressure), 6 runs (99 to 102 atoms): 6,685 to 9,711 s each on 4 vCPUs (AMD EPYC).", "r²SCAN+rVV10 relaxation in VASP, 6 runs (99 to 102 atoms): 417 to 1,578 s each on 16 vCPUs (AMD EPYC, Intel Xeon).", "r²SCAN response to a field in VASP, 4 runs (99 to 102 atoms): 1,077 to 2,915 s each on 16 vCPUs (AMD EPYC, Intel Xeon).", "r²SCAN+rVV10 force constants in VASP, 4 runs (99 to 102 atoms): 681 to 1,121 s each on 16 vCPUs (AMD EPYC).", "r²SCAN+rVV10 elastic constants in VASP, 6 runs (99 to 102 atoms): 1,044 to 5,037 s each on 16 vCPUs (AMD EPYC, Intel Xeon).", "HSE06 levels in VASP, 4 runs (99 to 102 atoms): 288 to 396 s each on 16 vCPUs (AMD EPYC).", "r²SCAN optical spectrum in VASP, 4 runs (99 to 102 atoms): 724 to 1,139 s each on 16 vCPUs (AMD EPYC)."]}